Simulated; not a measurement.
{"material": "amorphous Sr₀.₇Ga₀.₃O₁.₁₅ on GaN", "family": "amorphous insulators on GaN and silicon carbide", "design": {"channel": "GaN", "host": "Sr", "guest": "Ga", "share": 0.3, "nitrogen": 0}, "what": "one periodic stack of amorphous Sr₀.₇Ga₀.₃O₁.₁₅ and GaN(0001), with two interfaces", "formula": "Ga136Sr37H18N120O70", "method": "Quenched from the melt with the learned potential PET-MAD, and partly relaxed in r²SCAN with the channel's inner planes held. The barriers use this stack's line-up, HSE06 edges for the channel, and dielectric-dependent PBE0 edges for the vibrating glass. The channel is two mirrored halves, whose backs are capped with hydrogen and face each other across a gap.", "check_against_measurements": {"summary": "Barriers for holes were compared with 18 photoemission values from three groups, mostly of simple oxides on GaN. A change of insulator within one group's values was 0.63 eV off, against 1.03 eV for predicting no change, but among the metal oxides alone it was hardly better than predicting no change. Barriers for electrons failed the same check (1.6 eV off, no better than no change), and oxynitrides, the interface's own dipole and the other properties are unchecked.", "properties": {"barrier for holes": {"bar": "missed, with an error in a change of 0.63 eV, where 0.5 was allowed and predicting no change gives 1.03", "least_change_taken_as_resolved": "0.65 eV"}}, "failed": {"barrier for electrons": "an error in a change of 1.63 eV, against a bar of 0.50 and 1.60 for predicting no change"}}, "known_limit": "Against 12 measured cases on GaN and SiC, ten of this method's conduction edges were within about 0.8 eV, as often high as low. MgO's was about 3 eV too low, and that of an oxide of Al and Ti 1.5 eV too high. So a change in the barrier for electrons between insulators was no better than predicting none.", "caveats": ["By our own rule, a cell is partly crystallised if its cations' strongest Bragg peak is over half a perfect crystal's. Glassy ones have 0.15 to 0.4 of it, and some lie between.", "The hybrid's gaps of these glasses can miss those of real films by about 2 eV either way. Silica's is 9.9 eV against a measured 8.9 (Afanas'ev and Stesmans, 2000), and MgO's barriers on GaN are 2.3 eV for holes and 0.1 for electrons, against a measured 1.2 and 2.8 (Supardan and colleagues, 2019)."], "quench_ps": 13.8, "partly_crystallised": false, "strongest_bragg_peak_of_the_cations": 0.186, "barriers_ev": {"electrons": 1.981, "holes": -0.137}, "r2scan_gap_at_one_k_point_ev": 0.864, "largest_force_left_ev_angstrom": 0.07, "structure_from_learned_potential": {"lattice_angstrom": [[9.567, 5.524, 0.0], [-9.567, 5.524, 0.0], [0.0, 0.0, 51.445]], "sites_fractional": [["Ga", 0.0001, 0.4913, 0.544], ["Ga", 0.1649, 0.8301, 0.5451], ["Ga", 0.0021, 0.9981, 0.5472], ["Ga", 0.1765, 0.333, 0.5485], ["Ga", 0.3331, 0.6656, 0.5454], ["Ga", 0.3353, 0.1694, 0.5368], ["Ga", 0.5088, 0.516, 0.5484], ["Ga", 0.6649, 0.8295, 0.5338], ["Ga", 0.5033, 0.0049, 0.5469], ["Ga", 0.6644, 0.3347, 0.5494], ["Ga", 0.8389, 0.6667, 0.5443], ["Ga", 0.8316, 0.1633, 0.5486], ["N", 0.1664, 0.6649, 0.5325], ["N", 0.3337, 0.9987, 0.5329], ["N", 0.165, 0.1644, 0.5326], ["N", 0.3375, 0.5021, 0.5336], ["N", 0.4992, 0.8365, 0.5324], ["N", 0.5014, 0.3415, 0.5339], ["N", 0.674, 0.6665, 0.5305], ["N", 0.8344, 0.9995, 0.5329], ["N", 0.6676, 0.1697, 0.5344], ["N", 0.8314, 0.4941, 0.5331], ["N", 0.0045, 0.8357, 0.5323], ["N", 0.0034, 0.3242, 0.5342], ["Ga", 0.1661, 0.666, 0.4948], ["Ga", 0.3331, 0.9975, 0.4941], ["Ga", 0.164, 0.1669, 0.4944], ["Ga", 0.3337, 0.4995, 0.4958], ["Ga", 0.4962, 0.8337, 0.4938], ["Ga", 0.5039, 0.3377, 0.4949], ["Ga", 0.6674, 0.663, 0.4931], ["Ga", 0.8374, 0.0044, 0.4943], ["Ga", 0.6676, 0.168, 0.4962], ["Ga", 0.8328, 0.4983, 0.4953], ["Ga", 0.0005, 0.8339, 0.4949], ["Ga", 0.0007, 0.3316, 0.4959], ["N", 0.0, 0.5, 0.4825], ["N", 0.1667, 0.8333, 0.4825], ["N", 0.0, 0.0, 0.4825], ["N", 0.1667, 0.3333, 0.4825], ["N", 0.3333, 0.6667, 0.4825], ["N", 0.3333, 0.1667, 0.4825], ["N", 0.5, 0.5, 0.4825], ["N", 0.6667, 0.8333, 0.4825], ["N", 0.5, 0.0, 0.4825], ["N", 0.6667, 0.3333, 0.4825], ["N", 0.8333, 0.6667, 0.4825], ["N", 0.8333, 0.1667, 0.4825], ["Ga", 0.0, 0.5, 0.4444], ["Ga", 0.1667, 0.8333, 0.4444], ["Ga", 0.0, 0.0, 0.4444], ["Ga", 0.1667, 0.3333, 0.4444], ["Ga", 0.3333, 0.6667, 0.4444], ["Ga", 0.3333, 0.1667, 0.4444], ["Ga", 0.5, 0.5, 0.4444], ["Ga", 0.6667, 0.8333, 0.4444], ["Ga", 0.5, 0.0, 0.4444], ["Ga", 0.6667, 0.3333, 0.4444], ["Ga", 0.8333, 0.6667, 0.4444], ["Ga", 0.8333, 0.1667, 0.4444], ["N", 0.1667, 0.6667, 0.432], ["N", 0.3333, 1.0, 0.432], ["N", 0.1667, 0.1667, 0.432], ["N", 0.3333, 0.5, 0.432], ["N", 0.5, 0.8333, 0.432], ["N", 0.5, 0.3333, 0.432], ["N", 0.6667, 0.6667, 0.432], ["N", 0.8333, 1.0, 0.432], ["N", 0.6667, 0.1667, 0.432], ["N", 0.8333, 0.5, 0.432], ["N", 0.0, 0.8333, 0.432], ["N", 1.0, 0.3333, 0.432], ["Ga", 0.1667, 0.6667, 0.3939], ["Ga", 0.3333, 1.0, 0.3939], ["Ga", 0.1667, 0.1667, 0.3939], ["Ga", 0.3333, 0.5, 0.3939], ["Ga", 0.5, 0.8333, 0.3939], ["Ga", 0.5, 0.3333, 0.3939], ["Ga", 0.6667, 0.6667, 0.3939], ["Ga", 0.8333, 1.0, 0.3939], ["Ga", 0.6667, 0.1667, 0.3939], ["Ga", 0.8333, 0.5, 0.3939], ["Ga", 0.0, 0.8333, 0.3939], ["Ga", 1.0, 0.3333, 0.3939], ["N", 0.0, 0.5, 0.3815], ["N", 0.1667, 0.8333, 0.3815], ["N", 0.0, 0.0, 0.3815], ["N", 0.1667, 0.3333, 0.3815], ["N", 0.3333, 0.6667, 0.3815], ["N", 0.3333, 0.1667, 0.3815], ["N", 0.5, 0.5, 0.3815], ["N", 0.6667, 0.8333, 0.3815], ["N", 0.5, 0.0, 0.3815], ["N", 0.6667, 0.3333, 0.3815], ["N", 0.8333, 0.6667, 0.3815], ["N", 0.8333, 0.1667, 0.3815], ["Ga", 0.0, 0.5, 0.3435], ["Ga", 0.1667, 0.8333, 0.3435], ["Ga", 0.0, 0.0, 0.3435], ["Ga", 0.1667, 0.3333, 0.3435], ["Ga", 0.3333, 0.6667, 0.3435], ["Ga", 0.3333, 0.1667, 0.3435], ["Ga", 0.5, 0.5, 0.3435], ["Ga", 0.6667, 0.8333, 0.3435], ["Ga", 0.5, 0.0, 0.3435], ["Ga", 0.6667, 0.3333, 0.3435], ["Ga", 0.8333, 0.6667, 0.3435], ["Ga", 0.8333, 0.1667, 0.3435], ["N", 0.1667, 0.6667, 0.331], ["N", 0.3333, 1.0, 0.331], ["N", 0.1667, 0.1667, 0.331], ["N", 0.3333, 0.5, 0.331], ["N", 0.5, 0.8333, 0.331], ["N", 0.5, 0.3333, 0.331], ["N", 0.6667, 0.6667, 0.331], ["N", 0.8333, 1.0, 0.331], ["N", 0.6667, 0.1667, 0.331], ["N", 0.8333, 0.5, 0.331], ["N", 0.0, 0.8333, 0.331], ["N", 1.0, 0.3333, 0.331], ["H", 0.3333, 1.0, 0.3112], ["H", 0.1667, 0.1667, 0.3112], ["H", 0.3333, 0.5, 0.3112], ["H", 0.5, 0.8333, 0.3112], ["H", 0.6667, 0.6667, 0.3112], ["H", 0.6667, 0.1667, 0.3112], ["H", 0.8333, 0.5, 0.3112], ["H", 0.0, 0.8333, 0.3112], ["H", 1.0, 0.3333, 0.3112], ["Ga", 0.0026, 0.497, 0.0001], ["Ga", 0.16, 0.8287, 0.9969], ["Ga", 0.9987, 0.998, 0.0072], ["Ga", 0.172, 0.3319, 0.996], ["Ga", 0.3291, 0.6632, 0.9992], ["Ga", 0.3365, 0.1633, 0.9953], ["Ga", 0.5055, 0.513, 0.9994], ["Ga", 0.6761, 0.8369, 0.0015], ["Ga", 0.5009, 0.9996, 0.007], ["Ga", 0.6655, 0.3344, 0.9997], ["Ga", 0.8317, 0.6576, 0.003], ["Ga", 0.8367, 0.1658, 0.0005], ["N", 0.1658, 0.6681, 0.0119], ["N", 0.3305, 0.9963, 0.0113], ["N", 0.1712, 0.1635, 0.0111], ["N", 0.3343, 0.5002, 0.0118], ["N", 0.5026, 0.8313, 0.0116], ["N", 0.4975, 0.337, 0.01], ["N", 0.6687, 0.6685, 0.0142], ["N", 0.8363, 0.0045, 0.0149], ["N", 0.668, 0.1668, 0.0133], ["N", 0.8345, 0.492, 0.0139], ["N", 0.9983, 0.8302, 0.0131], ["N", 0.0065, 0.3309, 0.012], ["Ga", 0.1663, 0.6668, 0.0499], ["Ga", 0.3303, 0.9997, 0.0503], ["Ga", 0.1699, 0.1695, 0.0501], ["Ga", 0.3332, 0.4995, 0.0498], ["Ga", 0.4997, 0.8308, 0.0509], ["Ga", 0.4995, 0.334, 0.0492], ["Ga", 0.6662, 0.6659, 0.0513], ["Ga", 0.8327, 0.001, 0.0522], ["Ga", 0.6688, 0.1688, 0.0513], ["Ga", 0.8338, 0.498, 0.0511], ["Ga", 0.0002, 0.8315, 0.0513], ["Ga", 0.002, 0.3335, 0.0498], ["N", 0.0, 0.5, 0.0629], ["N", 0.1667, 0.8333, 0.0629], ["N", 0.0, 0.0, 0.0629], ["N", 0.1667, 0.3333, 0.0629], ["N", 0.3333, 0.6667, 0.0629], ["N", 0.3333, 0.1667, 0.0629], ["N", 0.5, 0.5, 0.0629], ["N", 0.6667, 0.8333, 0.0629], ["N", 0.5, 0.0, 0.0629], ["N", 0.6667, 0.3333, 0.0629], ["N", 0.8333, 0.6667, 0.0629], ["N", 0.8333, 0.1667, 0.0629], ["Ga", 0.0, 0.5, 0.101], ["Ga", 0.1667, 0.8333, 0.101], ["Ga", 0.0, 0.0, 0.101], ["Ga", 0.1667, 0.3333, 0.101], ["Ga", 0.3333, 0.6667, 0.101], ["Ga", 0.3333, 0.1667, 0.101], ["Ga", 0.5, 0.5, 0.101], ["Ga", 0.6667, 0.8333, 0.101], ["Ga", 0.5, 0.0, 0.101], ["Ga", 0.6667, 0.3333, 0.101], ["Ga", 0.8333, 0.6667, 0.101], ["Ga", 0.8333, 0.1667, 0.101], ["N", 0.1667, 0.6667, 0.1134], ["N", 0.3333, 1.0, 0.1134], ["N", 0.1667, 0.1667, 0.1134], ["N", 0.3333, 0.5, 0.1134], ["N", 0.5, 0.8333, 0.1134], ["N", 0.5, 0.3333, 0.1134], ["N", 0.6667, 0.6667, 0.1134], ["N", 0.8333, 1.0, 0.1134], ["N", 0.6667, 0.1667, 0.1134], ["N", 0.8333, 0.5, 0.1134], ["N", 0.0, 0.8333, 0.1134], ["N", 1.0, 0.3333, 0.1134], ["Ga", 0.1667, 0.6667, 0.1515], ["Ga", 0.3333, 1.0, 0.1515], ["Ga", 0.1667, 0.1667, 0.1515], ["Ga", 0.3333, 0.5, 0.1515], ["Ga", 0.5, 0.8333, 0.1515], ["Ga", 0.5, 0.3333, 0.1515], ["Ga", 0.6667, 0.6667, 0.1515], ["Ga", 0.8333, 1.0, 0.1515], ["Ga", 0.6667, 0.1667, 0.1515], ["Ga", 0.8333, 0.5, 0.1515], ["Ga", 0.0, 0.8333, 0.1515], ["Ga", 1.0, 0.3333, 0.1515], ["N", 0.0, 0.5, 0.1639], ["N", 0.1667, 0.8333, 0.1639], ["N", 0.0, 0.0, 0.1639], ["N", 0.1667, 0.3333, 0.1639], ["N", 0.3333, 0.6667, 0.1639], ["N", 0.3333, 0.1667, 0.1639], ["N", 0.5, 0.5, 0.1639], ["N", 0.6667, 0.8333, 0.1639], ["N", 0.5, 0.0, 0.1639], ["N", 0.6667, 0.3333, 0.1639], ["N", 0.8333, 0.6667, 0.1639], ["N", 0.8333, 0.1667, 0.1639], ["Ga", 0.0, 0.5, 0.2019], ["Ga", 0.1667, 0.8333, 0.2019], ["Ga", 0.0, 0.0, 0.2019], ["Ga", 0.1667, 0.3333, 0.2019], ["Ga", 0.3333, 0.6667, 0.2019], ["Ga", 0.3333, 0.1667, 0.2019], ["Ga", 0.5, 0.5, 0.2019], ["Ga", 0.6667, 0.8333, 0.2019], ["Ga", 0.5, 0.0, 0.2019], ["Ga", 0.6667, 0.3333, 0.2019], ["Ga", 0.8333, 0.6667, 0.2019], ["Ga", 0.8333, 0.1667, 0.2019], ["N", 0.1667, 0.6667, 0.2144], ["N", 0.3333, 1.0, 0.2144], ["N", 0.1667, 0.1667, 0.2144], ["N", 0.3333, 0.5, 0.2144], ["N", 0.5, 0.8333, 0.2144], ["N", 0.5, 0.3333, 0.2144], ["N", 0.6667, 0.6667, 0.2144], ["N", 0.8333, 1.0, 0.2144], ["N", 0.6667, 0.1667, 0.2144], ["N", 0.8333, 0.5, 0.2144], ["N", 0.0, 0.8333, 0.2144], ["N", 1.0, 0.3333, 0.2144], ["H", 0.3333, 1.0, 0.2342], ["H", 0.1667, 0.1667, 0.2342], ["H", 0.3333, 0.5, 0.2342], ["H", 0.5, 0.8333, 0.2342], ["H", 0.6667, 0.6667, 0.2342], ["H", 0.6667, 0.1667, 0.2342], ["H", 0.8333, 0.5, 0.2342], ["H", 0.0, 0.8333, 0.2342], ["H", 1.0, 0.3333, 0.2342], ["O", 0.0267, 0.0146, 0.8535], ["Sr", 0.7859, 0.7768, 0.8495], ["O", 0.5352, 0.6141, 0.8539], ["Sr", 0.4155, 0.272, 0.6715], ["O", 0.2035, 0.3248, 0.9619], ["O", 0.8924, 0.985, 0.6794], ["O", 0.7323, 0.7652, 0.8038], ["O", 0.0051, 0.4837, 0.5796], ["O", 0.7993, 0.6105, 0.9691], ["Sr", 0.3168, 0.6543, 0.6699], ["Sr", 0.3674, 0.5261, 0.6106], ["O", 0.3672, 0.8716, 0.8576], ["O", 0.8595, 0.7987, 0.9254], ["O", 0.5105, 0.1166, 0.65], ["O", 0.7724, 0.9679, 0.7628], ["O", 0.5644, 0.6004, 0.5799], ["Sr", 0.3909, 0.428, 0.7361], ["O", 0.1892, 0.4517, 0.6429], ["O", 0.8494, 0.2839, 0.6475], ["O", 0.1634, 0.8098, 0.5822], ["Sr", 0.8146, 0.3506, 0.776], ["Ga", 0.7024, 0.9107, 0.7961], ["Sr", 0.1296, 0.0141, 0.9349], ["O", 0.822, 0.1576, 0.9649], ["Sr", 0.4182, 0.3793, 0.868], ["O", 0.2604, 0.8429, 0.6789], ["Sr", 0.5504, 0.17, 0.9247], ["Ga", 0.9648, 0.0825, 0.8791], ["Sr", 0.7811, 0.9906, 0.9283], ["Ga", 0.8255, 0.3178, 0.9543], ["Sr", 0.0246, 0.8801, 0.6178], ["O", 0.029, 0.9393, 0.7385], ["Sr", 0.4677, 0.6166, 0.809], ["Sr", 0.6627, 0.1782, 0.6136], ["Ga", 0.9984, 0.6318, 0.5921], ["O", 0.8938, 0.6267, 0.8566], ["Ga", 0.7042, 0.5876, 0.6968], ["O", 0.2299, 0.0383, 0.6409], ["O", 0.3114, 0.8545, 0.7391], ["O", 0.6072, 0.109, 0.8781], ["O", 0.903, 0.2104, 0.8703], ["O", 0.1078, 0.5146, 0.6942], ["Sr", 0.3514, 0.2051, 0.6026], ["Sr", 0.5566, 0.9786, 0.7536], ["O", 0.4579, 0.386, 0.629], ["O", 0.7544, 0.9357, 0.88], ["O", 0.6754, 0.42, 0.685], ["Sr", 0.0091, 0.1457, 0.7451], ["Ga", 0.7409, 0.716, 0.9527], ["O", 0.8076, 0.13, 0.5834], ["O", 0.2312, 0.2742, 0.7037], ["O", 0.6659, 0.6167, 0.7305], ["O", 0.3962, 0.1592, 0.8478], ["O", 0.6598, 0.3047, 0.9647], ["Ga", 0.2032, 0.3675, 0.7856], ["Ga", 0.0, 0.4466, 0.7222], ["O", 0.7467, 0.8654, 0.9688], ["Ga", 0.8923, 0.5513, 0.8257], ["O", 0.3165, 0.6601, 0.9639], ["O", 0.3488, 0.6886, 0.5804], ["O", 0.9588, 0.6349, 0.6255], ["Ga", 0.725, 0.0614, 0.8607], ["Sr", 0.7396, 0.8803, 0.5908], ["Sr", 0.7184, 0.8665, 0.7155], ["O", 0.9888, 0.9913, 0.5819], ["Sr", 0.3005, 0.8236, 0.9343], ["Ga", 0.4153, 0.0461, 0.8715], ["O", 0.1277, 0.8253, 0.9623], ["Sr", 0.2932, 0.0622, 0.7538], ["O", 0.9893, 0.4739, 0.9646], ["Ga", 0.3786, 0.9308, 0.7071], ["Ga", 0.7913, 0.8115, 0.6637], ["O", 0.5105, 0.8441, 0.7943], ["Sr", 0.2035, 0.1037, 0.8179], ["Sr", 0.1092, 0.4041, 0.9262], ["O", 0.7789, 0.7996, 0.6287], ["O", 0.8662, 0.6734, 0.5791], ["Sr", 0.6761, 0.1889, 0.686], ["O", 0.2176, 0.3276, 0.5827], ["O", 0.8327, 0.3687, 0.8284], ["O", 0.5521, 0.3472, 0.9011], ["O", 0.1345, 0.6544, 0.9066], ["O", 0.2413, 0.3607, 0.8211], ["O", 0.3462, 0.8195, 0.6301], ["O", 0.9722, 0.5419, 0.7463], ["Sr", 0.1329, 0.7921, 0.8716], ["O", 0.3654, 0.5251, 0.9142], ["O", 0.2468, 0.9394, 0.7953], ["Sr", 0.9407, 0.6176, 0.9334], ["O", 0.8927, 0.2586, 0.718], ["Sr", 0.0982, 0.9541, 0.6947], ["O", 0.3124, 0.0044, 0.9028], ["O", 0.3136, 0.5375, 0.7702], ["O", 0.6191, 0.6865, 0.6799], ["O", 0.742, 0.0378, 0.8254], ["Sr", 0.1875, 0.7032, 0.7733], ["Sr", 0.0146, 0.3193, 0.6103], ["O", 0.5538, 0.9435, 0.705], ["O", 0.0142, 0.3042, 0.781], ["Sr", 0.4646, 0.7394, 0.8811], ["Sr", 0.865, 0.7407, 0.7632], ["O", 0.8792, 0.7195, 0.6808], ["O", 0.4735, 0.9982, 0.5823], ["O", 0.5409, 0.5861, 0.9624], ["O", 0.3472, 0.1423, 0.9603], ["O", 0.0393, 0.1407, 0.9111], ["Sr", 0.4757, 0.0292, 0.8137], ["Ga", 0.4416, 0.6523, 0.9414], ["Sr", 0.9801, 0.2638, 0.8265], ["Sr", 0.6876, 0.5372, 0.6128], ["Sr", 0.4233, 0.3668, 0.9389], ["Sr", 0.7722, 0.3684, 0.8766], ["O", 0.9391, 0.6176, 0.7943], ["O", 0.5262, 0.8266, 0.9262], ["Sr", 0.048, 0.273, 0.6766], ["Sr", 0.9331, 0.5288, 0.6652], ["Ga", 0.3353, 0.8297, 0.5954], ["O", 0.6245, 0.3274, 0.5838], ["Ga", 0.3397, 0.9599, 0.65], ["O", 0.2431, 0.2408, 0.7696], ["O", 0.834, 0.3367, 0.9195], ["O", 0.5726, 0.1712, 0.7742], ["O", 0.3906, 0.1028, 0.7067]]}, "structure_after_r2scan": {"lattice_angstrom": [[9.567, 5.524, 0.0], [-9.567, 5.524, 0.0], [0.0, 0.0, 51.445]], "sites_fractional": [["Ga", 0.9986, 0.4923, 0.5442], ["Ga", 0.1631, 0.8302, 0.5454], ["Ga", 0.9996, 0.9974, 0.5478], ["Ga", 0.1742, 0.333, 0.5488], ["Ga", 0.3306, 0.6646, 0.5459], ["Ga", 0.3345, 0.17, 0.5378], ["Ga", 0.5067, 0.516, 0.5484], ["Ga", 0.6632, 0.8278, 0.5349], ["Ga", 0.502, 0.0037, 0.5471], ["Ga", 0.6621, 0.3343, 0.5492], ["Ga", 0.8372, 0.6663, 0.5445], ["Ga", 0.83, 0.1644, 0.5486], ["N", 0.1651, 0.6656, 0.5325], ["N", 0.3327, 0.9991, 0.5332], ["N", 0.1637, 0.164, 0.5329], ["N", 0.3353, 0.5018, 0.5335], ["N", 0.4977, 0.835, 0.5325], ["N", 0.5, 0.3418, 0.5337], ["N", 0.6729, 0.6659, 0.5305], ["N", 0.8324, 0.9992, 0.5331], ["N", 0.6656, 0.169, 0.5342], ["N", 0.8302, 0.4941, 0.533], ["N", 0.0029, 0.8357, 0.5324], ["N", 0.0021, 0.3255, 0.5342], ["Ga", 0.166, 0.6661, 0.495], ["Ga", 0.3329, 0.9978, 0.4946], ["Ga", 0.1639, 0.1668, 0.4948], ["Ga", 0.3333, 0.4995, 0.496], ["Ga", 0.4963, 0.8336, 0.4942], ["Ga", 0.5034, 0.3375, 0.4952], ["Ga", 0.6674, 0.6633, 0.4934], ["Ga", 0.8367, 0.0038, 0.4948], ["Ga", 0.6673, 0.168, 0.4963], ["Ga", 0.8325, 0.4983, 0.4955], ["Ga", 0.0004, 0.834, 0.4952], ["Ga", 0.0006, 0.3318, 0.4961], ["N", 0.0, 0.5, 0.4825], ["N", 0.1667, 0.8333, 0.4825], ["N", 0.0, 0.0, 0.4825], ["N", 0.1667, 0.3333, 0.4825], ["N", 0.3333, 0.6667, 0.4825], ["N", 0.3333, 0.1667, 0.4825], ["N", 0.5, 0.5, 0.4825], ["N", 0.6667, 0.8333, 0.4825], ["N", 0.5, 0.0, 0.4825], ["N", 0.6667, 0.3333, 0.4825], ["N", 0.8333, 0.6667, 0.4825], ["N", 0.8333, 0.1667, 0.4825], ["Ga", 0.0, 0.5, 0.4444], ["Ga", 0.1667, 0.8333, 0.4444], ["Ga", 0.0, 0.0, 0.4444], ["Ga", 0.1667, 0.3333, 0.4444], ["Ga", 0.3333, 0.6667, 0.4444], ["Ga", 0.3333, 0.1667, 0.4444], ["Ga", 0.5, 0.5, 0.4444], ["Ga", 0.6667, 0.8333, 0.4444], ["Ga", 0.5, 0.0, 0.4444], ["Ga", 0.6667, 0.3333, 0.4444], ["Ga", 0.8333, 0.6667, 0.4444], ["Ga", 0.8333, 0.1667, 0.4444], ["N", 0.1667, 0.6667, 0.432], ["N", 0.3333, 1.0, 0.432], ["N", 0.1667, 0.1667, 0.432], ["N", 0.3333, 0.5, 0.432], ["N", 0.5, 0.8333, 0.432], ["N", 0.5, 0.3333, 0.432], ["N", 0.6667, 0.6667, 0.432], ["N", 0.8333, 1.0, 0.432], ["N", 0.6667, 0.1667, 0.432], ["N", 0.8333, 0.5, 0.432], ["N", 0.0, 0.8333, 0.432], ["N", 1.0, 0.3333, 0.432], ["Ga", 0.1667, 0.6667, 0.3939], ["Ga", 0.3333, 1.0, 0.3939], ["Ga", 0.1667, 0.1667, 0.3939], ["Ga", 0.3333, 0.5, 0.3939], ["Ga", 0.5, 0.8333, 0.3939], ["Ga", 0.5, 0.3333, 0.3939], ["Ga", 0.6667, 0.6667, 0.3939], ["Ga", 0.8333, 1.0, 0.3939], ["Ga", 0.6667, 0.1667, 0.3939], ["Ga", 0.8333, 0.5, 0.3939], ["Ga", 0.0, 0.8333, 0.3939], ["Ga", 1.0, 0.3333, 0.3939], ["N", 0.0, 0.5, 0.3815], ["N", 0.1667, 0.8333, 0.3815], ["N", 0.0, 0.0, 0.3815], ["N", 0.1667, 0.3333, 0.3815], ["N", 0.3333, 0.6667, 0.3815], ["N", 0.3333, 0.1667, 0.3815], ["N", 0.5, 0.5, 0.3815], ["N", 0.6667, 0.8333, 0.3815], ["N", 0.5, 0.0, 0.3815], ["N", 0.6667, 0.3333, 0.3815], ["N", 0.8333, 0.6667, 0.3815], ["N", 0.8333, 0.1667, 0.3815], ["Ga", 0.0, 0.5, 0.3435], ["Ga", 0.1667, 0.8333, 0.3435], ["Ga", 0.0, 0.0, 0.3435], ["Ga", 0.1667, 0.3333, 0.3435], ["Ga", 0.3333, 0.6667, 0.3435], ["Ga", 0.3333, 0.1667, 0.3435], ["Ga", 0.5, 0.5, 0.3435], ["Ga", 0.6667, 0.8333, 0.3435], ["Ga", 0.5, 0.0, 0.3435], ["Ga", 0.6667, 0.3333, 0.3435], ["Ga", 0.8333, 0.6667, 0.3435], ["Ga", 0.8333, 0.1667, 0.3435], ["N", 0.1667, 0.6667, 0.331], ["N", 0.3333, 1.0, 0.331], ["N", 0.1667, 0.1667, 0.331], ["N", 0.3333, 0.5, 0.331], ["N", 0.5, 0.8333, 0.331], ["N", 0.5, 0.3333, 0.331], ["N", 0.6667, 0.6667, 0.331], ["N", 0.8333, 1.0, 0.331], ["N", 0.6667, 0.1667, 0.331], ["N", 0.8333, 0.5, 0.331], ["N", 0.0, 0.8333, 0.331], ["N", 1.0, 0.3333, 0.331], ["H", 0.3333, 1.0, 0.3112], ["H", 0.1667, 0.1667, 0.3112], ["H", 0.3333, 0.5, 0.3112], ["H", 0.5, 0.8333, 0.3112], ["H", 0.6667, 0.6667, 0.3112], ["H", 0.6667, 0.1667, 0.3112], ["H", 0.8333, 0.5, 0.3112], ["H", 0.0, 0.8333, 0.3112], ["H", 1.0, 0.3333, 0.3112], ["Ga", 0.0014, 0.4985, 0.9998], ["Ga", 0.1588, 0.8301, 0.9968], ["Ga", 0.9969, 0.9987, 0.0064], ["Ga", 0.1693, 0.3328, 0.9958], ["Ga", 0.3276, 0.6647, 0.9992], ["Ga", 0.3353, 0.1654, 0.9952], ["Ga", 0.5045, 0.5149, 0.9988], ["Ga", 0.6755, 0.8384, 0.0013], ["Ga", 0.5008, 0.0014, 0.0063], ["Ga", 0.664, 0.3356, 0.9997], ["Ga", 0.8302, 0.6587, 0.0024], ["Ga", 0.8357, 0.1677, 0.0], ["N", 0.1645, 0.6691, 0.012], ["N", 0.3304, 0.998, 0.0112], ["N", 0.1696, 0.1647, 0.0111], ["N", 0.3333, 0.5013, 0.0116], ["N", 0.5021, 0.8328, 0.0117], ["N", 0.4967, 0.3388, 0.0102], ["N", 0.6676, 0.6696, 0.014], ["N", 0.8354, 0.0063, 0.0147], ["N", 0.6675, 0.1682, 0.0133], ["N", 0.8336, 0.4939, 0.0138], ["N", 0.9967, 0.8309, 0.013], ["N", 0.0049, 0.3325, 0.012], ["Ga", 0.1658, 0.6669, 0.0497], ["Ga", 0.3304, 0.9999, 0.05], ["Ga", 0.1694, 0.1694, 0.0498], ["Ga", 0.3331, 0.4995, 0.0495], ["Ga", 0.4997, 0.8313, 0.0507], ["Ga", 0.4992, 0.3345, 0.049], ["Ga", 0.666, 0.6659, 0.0511], ["Ga", 0.8327, 0.0014, 0.0519], ["Ga", 0.6687, 0.1688, 0.0511], ["Ga", 0.8338, 0.4984, 0.0508], ["Ga", 0.9999, 0.8316, 0.051], ["Ga", 0.0018, 0.3338, 0.0496], ["N", 0.0, 0.5, 0.0629], ["N", 0.1667, 0.8333, 0.0629], ["N", 0.0, 0.0, 0.0629], ["N", 0.1667, 0.3333, 0.0629], ["N", 0.3333, 0.6667, 0.0629], ["N", 0.3333, 0.1667, 0.0629], ["N", 0.5, 0.5, 0.0629], ["N", 0.6667, 0.8333, 0.0629], ["N", 0.5, 0.0, 0.0629], ["N", 0.6667, 0.3333, 0.0629], ["N", 0.8333, 0.6667, 0.0629], ["N", 0.8333, 0.1667, 0.0629], ["Ga", 0.0, 0.5, 0.101], ["Ga", 0.1667, 0.8333, 0.101], ["Ga", 0.0, 0.0, 0.101], ["Ga", 0.1667, 0.3333, 0.101], ["Ga", 0.3333, 0.6667, 0.101], ["Ga", 0.3333, 0.1667, 0.101], ["Ga", 0.5, 0.5, 0.101], ["Ga", 0.6667, 0.8333, 0.101], ["Ga", 0.5, 0.0, 0.101], ["Ga", 0.6667, 0.3333, 0.101], ["Ga", 0.8333, 0.6667, 0.101], ["Ga", 0.8333, 0.1667, 0.101], ["N", 0.1667, 0.6667, 0.1134], ["N", 0.3333, 1.0, 0.1134], ["N", 0.1667, 0.1667, 0.1134], ["N", 0.3333, 0.5, 0.1134], ["N", 0.5, 0.8333, 0.1134], ["N", 0.5, 0.3333, 0.1134], ["N", 0.6667, 0.6667, 0.1134], ["N", 0.8333, 1.0, 0.1134], ["N", 0.6667, 0.1667, 0.1134], ["N", 0.8333, 0.5, 0.1134], ["N", 0.0, 0.8333, 0.1134], ["N", 1.0, 0.3333, 0.1134], ["Ga", 0.1667, 0.6667, 0.1515], ["Ga", 0.3333, 1.0, 0.1515], ["Ga", 0.1667, 0.1667, 0.1515], ["Ga", 0.3333, 0.5, 0.1515], ["Ga", 0.5, 0.8333, 0.1515], ["Ga", 0.5, 0.3333, 0.1515], ["Ga", 0.6667, 0.6667, 0.1515], ["Ga", 0.8333, 1.0, 0.1515], ["Ga", 0.6667, 0.1667, 0.1515], ["Ga", 0.8333, 0.5, 0.1515], ["Ga", 0.0, 0.8333, 0.1515], ["Ga", 1.0, 0.3333, 0.1515], ["N", 0.0, 0.5, 0.1639], ["N", 0.1667, 0.8333, 0.1639], ["N", 0.0, 0.0, 0.1639], ["N", 0.1667, 0.3333, 0.1639], ["N", 0.3333, 0.6667, 0.1639], ["N", 0.3333, 0.1667, 0.1639], ["N", 0.5, 0.5, 0.1639], ["N", 0.6667, 0.8333, 0.1639], ["N", 0.5, 0.0, 0.1639], ["N", 0.6667, 0.3333, 0.1639], ["N", 0.8333, 0.6667, 0.1639], ["N", 0.8333, 0.1667, 0.1639], ["Ga", 0.0, 0.5, 0.2019], ["Ga", 0.1667, 0.8333, 0.2019], ["Ga", 0.0, 0.0, 0.2019], ["Ga", 0.1667, 0.3333, 0.2019], ["Ga", 0.3333, 0.6667, 0.2019], ["Ga", 0.3333, 0.1667, 0.2019], ["Ga", 0.5, 0.5, 0.2019], ["Ga", 0.6667, 0.8333, 0.2019], ["Ga", 0.5, 0.0, 0.2019], ["Ga", 0.6667, 0.3333, 0.2019], ["Ga", 0.8333, 0.6667, 0.2019], ["Ga", 0.8333, 0.1667, 0.2019], ["N", 0.1667, 0.6667, 0.2144], ["N", 0.3333, 1.0, 0.2144], ["N", 0.1667, 0.1667, 0.2144], ["N", 0.3333, 0.5, 0.2144], ["N", 0.5, 0.8333, 0.2144], ["N", 0.5, 0.3333, 0.2144], ["N", 0.6667, 0.6667, 0.2144], ["N", 0.8333, 1.0, 0.2144], ["N", 0.6667, 0.1667, 0.2144], ["N", 0.8333, 0.5, 0.2144], ["N", 0.0, 0.8333, 0.2144], ["N", 1.0, 0.3333, 0.2144], ["H", 0.3333, 1.0, 0.2342], ["H", 0.1667, 0.1667, 0.2342], ["H", 0.3333, 0.5, 0.2342], ["H", 0.5, 0.8333, 0.2342], ["H", 0.6667, 0.6667, 0.2342], ["H", 0.6667, 0.1667, 0.2342], ["H", 0.8333, 0.5, 0.2342], ["H", 0.0, 0.8333, 0.2342], ["H", 1.0, 0.3333, 0.2342], ["O", 0.0232, 0.0034, 0.8566], ["Sr", 0.7739, 0.7791, 0.8502], ["O", 0.5226, 0.6205, 0.8537], ["Sr", 0.3993, 0.277, 0.6728], ["O", 0.1926, 0.3246, 0.9616], ["O", 0.8768, 0.9838, 0.6793], ["O", 0.7253, 0.7741, 0.8045], ["O", 0.0009, 0.4859, 0.5797], ["O", 0.7946, 0.6114, 0.9687], ["Sr", 0.2992, 0.6495, 0.671], ["Sr", 0.3623, 0.5266, 0.6116], ["O", 0.3568, 0.8799, 0.858], ["O", 0.8503, 0.7962, 0.9246], ["O", 0.4954, 0.1177, 0.6493], ["O", 0.7636, 0.9753, 0.7633], ["O", 0.5596, 0.6042, 0.5795], ["Sr", 0.3823, 0.4393, 0.7368], ["O", 0.1826, 0.4473, 0.6434], ["O", 0.8365, 0.2853, 0.6474], ["O", 0.1594, 0.812, 0.5824], ["Sr", 0.7998, 0.3567, 0.7759], ["Ga", 0.697, 0.921, 0.7968], ["Sr", 0.1244, 0.0164, 0.9344], ["O", 0.8205, 0.1609, 0.9645], ["Sr", 0.4051, 0.384, 0.8664], ["O", 0.2471, 0.8423, 0.6794], ["Sr", 0.5465, 0.18, 0.9242], ["Ga", 0.9587, 0.0826, 0.8794], ["Sr", 0.7743, 0.991, 0.9282], ["Ga", 0.8213, 0.3205, 0.9541], ["Sr", 0.0104, 0.8748, 0.6191], ["O", 0.017, 0.9457, 0.7385], ["Sr", 0.4615, 0.6264, 0.8087], ["Sr", 0.6533, 0.1775, 0.6139], ["Ga", 0.9944, 0.6335, 0.5925], ["O", 0.8839, 0.632, 0.8569], ["Ga", 0.6873, 0.5894, 0.6976], ["O", 0.2128, 0.0359, 0.6422], ["O", 0.3006, 0.8598, 0.7398], ["O", 0.6031, 0.1194, 0.8776], ["O", 0.9052, 0.2163, 0.8706], ["O", 0.0847, 0.5124, 0.6938], ["Sr", 0.3351, 0.1988, 0.6045], ["Sr", 0.5469, 0.985, 0.7541], ["O", 0.4509, 0.3853, 0.6291], ["O", 0.7477, 0.9431, 0.8802], ["O", 0.6573, 0.4207, 0.6862], ["Sr", 0.9983, 0.1523, 0.7456], ["Ga", 0.7346, 0.7151, 0.952], ["O", 0.8056, 0.1354, 0.5834], ["O", 0.2251, 0.2933, 0.7041], ["O", 0.6526, 0.6236, 0.7311], ["O", 0.3862, 0.1648, 0.8478], ["O", 0.655, 0.3029, 0.965], ["Ga", 0.1932, 0.3741, 0.7861], ["Ga", 0.9808, 0.4459, 0.7223], ["O", 0.7494, 0.8671, 0.9689], ["Ga", 0.8803, 0.5587, 0.8257], ["O", 0.3146, 0.6688, 0.9642], ["O", 0.3364, 0.6827, 0.5808], ["O", 0.9511, 0.6325, 0.6257], ["Ga", 0.7233, 0.0724, 0.8611], ["Sr", 0.7342, 0.8878, 0.592], ["Sr", 0.7057, 0.8718, 0.7159], ["O", 0.9831, 0.9896, 0.5824], ["Sr", 0.2965, 0.8304, 0.9336], ["Ga", 0.4097, 0.0549, 0.8716], ["O", 0.1243, 0.829, 0.9624], ["Sr", 0.2807, 0.0672, 0.754], ["O", 0.9853, 0.4763, 0.9644], ["Ga", 0.3648, 0.9322, 0.7075], ["Ga", 0.7734, 0.8101, 0.664], ["O", 0.5055, 0.8543, 0.7952], ["Sr", 0.1891, 0.1059, 0.8183], ["Sr", 0.0965, 0.3981, 0.9248], ["O", 0.7644, 0.7935, 0.629], ["O", 0.8609, 0.6718, 0.5792], ["Sr", 0.6578, 0.1892, 0.6863], ["O", 0.2121, 0.3276, 0.5829], ["O", 0.817, 0.3752, 0.8289], ["O", 0.5435, 0.3555, 0.9005], ["O", 0.1295, 0.6689, 0.9057], ["O", 0.229, 0.3653, 0.8219], ["O", 0.3315, 0.8188, 0.6305], ["O", 0.9574, 0.5459, 0.746], ["Sr", 0.1213, 0.8087, 0.871], ["O", 0.3525, 0.5294, 0.9143], ["O", 0.2319, 0.943, 0.7957], ["Sr", 0.9371, 0.6199, 0.9327], ["O", 0.8735, 0.2579, 0.7184], ["Sr", 0.0802, 0.9453, 0.6948], ["O", 0.3111, 0.0171, 0.9034], ["O", 0.3038, 0.5447, 0.7709], ["O", 0.6017, 0.6873, 0.6803], ["O", 0.7426, 0.0492, 0.8259], ["Sr", 0.1724, 0.7038, 0.7729], ["Sr", 0.0077, 0.3239, 0.6111], ["O", 0.5405, 0.947, 0.7053], ["O", 0.0049, 0.3153, 0.7811], ["Sr", 0.453, 0.7461, 0.8808], ["Sr", 0.8524, 0.7487, 0.7637], ["O", 0.8617, 0.718, 0.6809], ["O", 0.474, 0.9909, 0.5824], ["O", 0.5348, 0.5867, 0.9619], ["O", 0.3427, 0.1478, 0.9602], ["O", 0.0314, 0.1417, 0.9117], ["Sr", 0.4613, 0.0332, 0.8139], ["Ga", 0.4341, 0.6553, 0.9413], ["Sr", 0.9713, 0.2808, 0.8266], ["Sr", 0.6791, 0.5355, 0.6126], ["Sr", 0.4088, 0.3686, 0.9372], ["Sr", 0.7597, 0.3799, 0.8766], ["O", 0.9242, 0.6206, 0.7941], ["O", 0.5213, 0.8297, 0.9265], ["Sr", 0.034, 0.2736, 0.6774], ["Sr", 0.9106, 0.5254, 0.6658], ["Ga", 0.329, 0.8274, 0.5958], ["O", 0.6168, 0.3252, 0.5833], ["Ga", 0.3257, 0.9599, 0.6507], ["O", 0.23, 0.2461, 0.77], ["O", 0.8277, 0.3451, 0.9194], ["O", 0.5578, 0.1747, 0.7747], ["O", 0.375, 0.1034, 0.7065]]}, "definitions": "The barrier for holes is the channel's valence edge less the insulator's, and that for electrons is the insulator's conduction edge less the channel's. By our own rule, the glass's valence edge passes over one filled level for every 20 anions, which in oxides usually puts it 0.2 to 0.7 eV under the highest, and with nitrogen can put it further. Its conduction edge passes over up to as many empty levels that are spread over fewer than ten atoms.", "run_times": ["r²SCAN and HSE06 on the channel's crystal (4 atoms): 11 s on 16 vCPUs (Intel Xeon).", "melt, quench and vibrations of the glass with PET-MAD, 6 runs (101 atoms): 929 to 975 s each on 4 vCPUs (Intel Xeon).", "r²SCAN relaxation of the glass in the DFT code, 6 runs (101 atoms): 271 to 948 s each on 16 vCPUs (Intel Xeon).", "levels of the glass in the DFT code, once with HSE06 and twice with dielectric-dependent PBE0, 6 runs (101 atoms): 390 to 1,043 s each on 16 vCPUs (Intel Xeon).", "melt and quench of the insulator on the channel with PET-MAD, 10 runs (291 atoms): 673 to 2,054 s each on 16 vCPUs (AMD EPYC, Intel Xeon).", "r²SCAN relaxation of the stack in the DFT code, 10 runs (381 atoms): 412 to 1,429 s each on 16 vCPUs (AMD EPYC, Intel Xeon)."]}